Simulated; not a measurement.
{"formula": "V2OF5", "space_group": "P1", "property": "refractive index and optical absorption", "method": {"name": "r²SCAN+U by independent particles, moved to HSE06's gap, without excitons, local fields, phonons or spin–orbit coupling", "program": "dft", "known_error": "We have no test on magnets, and in our tests on 54 other crystals with direct gaps over 1.2 eV, it missed the refractive index measured below the gap by 3% on average."}, "notes": ["The onsets share the error of HSE06's gap. In our tests on seven magnetic oxides of Ti or V, HSE06's gap was 0.9 to 2.2 eV wider than the measured one.", "Coordinates of k are in the reciprocal axes of the conventional cell.", "The remaining notes are on the crystal's structure and ground state.", "In our tests on five chlorides and bromides, the gap in r²SCAN with a U was up to 1.5 eV too narrow. We have tested no fluoride, whose gap may be several eV too narrow.", "r²SCAN+U can choose the wrong magnetic order, or give one to a crystal that really has none."], "caution": "Some of these results are doubtful; see the notes after them.", "structure": {"cell": {"a": 5.074, "b": 5.117, "c": 5.288, "alpha": 90.78, "beta": 118.18, "gamma": 119.25}, "sites": [["V", "1a", 0, 0, 0], ["V", "1a", 0.0074, 0.4849, 0.4764], ["O", "1a", 0.0715, 0.3343, 0.2515], ["F", "1a", 0.1135, 0.2533, 0.7576], ["F", "1a", 0.4945, 0.1392, 0.2604], ["F", "1a", 0.4975, 0.8523, 0.7411], ["F", "1a", 0.8842, 0.7421, 0.2429], ["F", "1a", 0.9048, 0.6435, 0.7401]], "relaxed_in": "r²SCAN+U (U = 1 eV on V)", "starting_structure": "a calculated one from the Materials Project"}, "values": {"refractive_index_at_long_wavelengths": 1.84, "electronic_permittivity": 3.38, "refractive_index_at_589_nm": 1.96, "refractive_index_at_589_nm_by_polarisation": {"nearly perpendicular to the bc plane": 1.69, "at 40° from b": 1.71, "at 41° from c": 2.38}, "birefringence_at_long_wavelengths": 0.522, "birefringence_at_589_nm": 0.697, "abbe_number": 6.9, "onset_of_direct_absorption_at_1_per_μm_eV": 2.95, "onset_above_band_gap_eV": 0.2, "onset_of_direct_absorption_at_10_per_μm_eV": 3.05, "direct_absorption_at_589_nm_per_μm": 0, "efficiency_of_an_ideal_solar_cell_0.5_μm_thick_by_direct_absorption_percent": 4.8}, "ground_state": {"method": "r²SCAN+U", "program": "dft", "energy_above_hull_meV_per_atom": 2, "magnetic_order": "ferromagnetic"}, "notes_on_the_results": {"notes": ["Every transition is moved up by 1.52 eV, which makes the least direct gap 2.93 eV, as in HSE06. The band gap in HSE06 is 2.75 eV, and without phonons nothing is absorbed between the two.", "The transition across r²SCAN+U's least direct gap, at the zone-boundary point k = (0, 0.5, −0.5), is weak: its Kane energy 2|p|²/m is 0.01 eV, as a mean over polarisations. No transition at that point up to 3.0 eV higher has a mean Kane energy of 1 eV.", "Some polarisation reaches 1 per μm at 2.93 eV, and at 3.04 eV all of them do, a spread of 0.10 eV. The first polarisation lies at 16° from c and the last perpendicular to the bc plane, 80° apart.", "Up to 10 eV, the mean ε₂, smoothed, has peaks of 6.0 at 3.6 eV, 1.7 at 6.4 eV, 2.4 at 7.4 eV and 2.7 at 9.1 eV.", "Sunlight (AM1.5G) offers 3.5 mA/cm² above the band gap of 2.75 eV, of which a film 500 nm thick on a mirror, with no reflection at its front, absorbs 2.2 by direct transitions. With only the radiative loss of a perfect absorber with that gap, a film's efficiency would be 4.8%. That is as uncertain as the absorption near the edge.", "The shift exceeds the gap that it corrects, so the strength of the absorption near the edge is uncertain. Where that absorption is strong, the index is uncertain too, even at long wavelengths. In a magnet one shift for all transitions is crude, and those within an ion's own shell, which colour many such crystals, are missing."]}, "run_times": {"this_property": ["HSE06 single point with band energies (8 atoms, 4×4×4 k-mesh, bands at 3 k-points, spin-polarised): 22 s on 16 vCPUs (AMD EPYC 9R45).", "r²SCAN+U single point with independent-particle optics, 2 runs (8 atoms, 384 k-points, spin-polarised): 66 s (1 k-point for the optics, 21 empty bands) and 3.5 min (33 empty bands) on 16 vCPUs (AMD EPYC).", "Together these used 80 vCPU-minutes."]}}